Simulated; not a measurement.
{"formula": "CrGeAsO", "space_group": "Pmc2_1", "property": "phonon spectrum", "method": {"name": "harmonic phonons by finite displacements in r²SCAN", "program": "Our DFT code for the forces and phonopy 4.13 for the interpolation, with our own scripts for the force constants and sums", "known_error": "In our tests of r²SCAN, 11 of 136 crystals with a measured structure had an imaginary mode, and in 7 crystals whose lowest mode was at 20i to 73i cm⁻¹, VASP's lay within 9 cm⁻¹ of it."}, "notes": ["The force constants are from frozen waves at 8 distinct wavevectors, on a superlattice that is at least 9 Å across.", "The electrons are smeared by 0.15 eV, which weakens any anomaly that comes from the Fermi surface.", "The zone's boundary is listed only where a wave doubles the cell.", "The k-points can move a metal's low modes far: in our tests a denser mesh raised one by half in one metal, and made a large imaginary one real in another.", "The dispersion's lines are in the reciprocal axes of the conventional cell, and run from Γ up to the wave that doubles the primitive cell. A point with * is interpolated, which is least sure for the lowest branches, and can make a real mode imaginary. On a superlattice under 10 Å across, a low mode with * can be off by half or more, as one was in our test of HfVGe.", "A negative frequency is an imaginary one.", "Wavevectors q are in the reciprocal axes of the conventional cell.", "The remaining notes are on the crystal's structure and ground state.", "r²SCAN can give a metal moments that are too large, or that the real one lacks, and can choose the wrong order."], "caution": "Some of these results are doubtful; see the notes after them.", "structure": {"cell": {"a": 5, "b": 5.233, "c": 5.09}, "sites": [["Cr", "2a", 0, 0.2872, 0], ["Ge", "2b", 0.5, 0.3013, 0.4148], ["As", "2a", 0, 0.2092, 0.5017], ["O", "2b", 0.5, 0.3627, 0.0495]], "relaxed_in": "r²SCAN", "starting_structure": "a calculated one from the Open Quantum Materials Database"}, "values": {"has_imaginary_modes": true, "most_imaginary_frequency_cm-1": -189, "most_imaginary_at": "q = (1/2, 0, 0)", "highest_frequency_cm-1": 556, "optical_frequencies_at_gamma_cm-1": [-115, -112, 84, 98, 105, 108, 113, 168, 184, 184, 215, 220, 227, 232, 232, 240, 256, 362, 423, 506, 546], "frequencies_at_zone_boundary_cm-1": {"q = (1/2, 0, 0)": [-189, -160, -54, -45, 35, 65, 78, 83, 88, 103, 115, 126, 180, 198, 212, 213, 234, 235, 242, 257, 382, 440, 499, 535], "q = (1/2, 1/2, 0)": [-168, -145, -51, -28, 25, 68, 85, 98, 113, 118, 159, 174, 186, 197, 201, 212, 216, 219, 250, 254, 389, 444, 501, 546], "q = (1/2, 0, 1/2)": [-165, -165, -38, -38, 49, 49, 112, 112, 113, 113, 174, 174, 184, 184, 196, 196, 219, 219, 247, 247, 416, 416, 532, 532], "q = (1/2, 1/2, 1/2)": [-145, -145, -35, -35, 62, 62, 112, 112, 167, 167, 170, 170, 189, 189, 192, 192, 218, 218, 239, 239, 421, 421, 533, 533], "q = (0, 1/2, 0)": [-125, -122, 34, 51, 76, 88, 90, 131, 164, 172, 181, 183, 184, 194, 211, 215, 221, 226, 249, 253, 367, 426, 508, 556], "q = (0, 1/2, 1/2)": [-125, -125, 72, 72, 97, 97, 162, 162, 177, 177, 184, 184, 186, 186, 215, 215, 222, 222, 228, 228, 401, 401, 546, 546], "q = (0, 0, 1/2)": [-116, -116, 64, 64, 68, 68, 119, 119, 175, 175, 181, 181, 188, 188, 206, 206, 226, 226, 244, 244, 397, 397, 542, 542]}, "dispersion_cm-1": {"(ζ, 0, 0)": {"ζ = 0": [-115, -112, 0, 0, 0, 84, 98, 105, 108, 113, 168, 184, 184, 215, 220, 227, 232, 232, 240, 256, 362, 423, 506, 546], "ζ = 1/8*": [-123, -115, -20, 16, 36, 80, 96, 104, 108, 110, 156, 169, 184, 214, 217, 223, 232, 233, 240, 256, 365, 425, 505, 545], "ζ = 1/4*": [-147, -127, 25, 28, 55, 56, 90, 93, 105, 109, 131, 139, 182, 206, 215, 217, 233, 235, 240, 256, 372, 431, 502, 541], "ζ = 3/8*": [-177, -149, -35, 26, 34, 56, 74, 89, 93, 106, 117, 127, 180, 200, 213, 214, 234, 235, 241, 257, 379, 437, 500, 537], "ζ = 1/2": [-189, -160, -54, -45, 35, 65, 78, 83, 88, 103, 115, 126, 180, 198, 212, 213, 234, 235, 242, 257, 382, 440, 499, 535]}, "(0, ζ, 0)": {"ζ = 0": [-115, -112, 0, 0, 0, 84, 98, 105, 108, 113, 168, 184, 184, 215, 220, 227, 232, 232, 240, 256, 362, 423, 506, 546], "ζ = 1/8*": [-117, -114, 16, 19, 38, 85, 95, 110, 114, 118, 170, 184, 184, 215, 220, 226, 230, 231, 240, 256, 363, 423, 506, 548], "ζ = 1/4*": [-121, -118, 27, 35, 66, 86, 90, 121, 127, 136, 175, 184, 185, 214, 220, 222, 225, 226, 243, 256, 365, 425, 507, 551], "ζ = 3/8*": [-124, -121, 33, 47, 76, 87, 88, 129, 148, 159, 179, 184, 185, 206, 214, 217, 221, 226, 247, 254, 366, 426, 508, 555], "ζ = 1/2": [-125, -122, 34, 51, 76, 88, 90, 131, 164, 172, 181, 183, 184, 194, 211, 215, 221, 226, 249, 253, 367, 426, 508, 556]}, "(0, 0, ζ)": {"ζ = 0": [-115, -112, 0, 0, 0, 84, 98, 105, 108, 113, 168, 184, 184, 215, 220, 227, 232, 232, 240, 256, 362, 423, 506, 546], "ζ = 1/8*": [-116, -113, 18, 20, 44, 83, 102, 104, 116, 119, 170, 182, 184, 213, 221, 227, 229, 233, 242, 252, 366, 421, 510, 547], "ζ = 1/4*": [-116, -114, 35, 38, 76, 79, 105, 108, 135, 138, 173, 179, 184, 206, 222, 222, 227, 236, 242, 244, 374, 416, 520, 549], "ζ = 1/3*": [-117, -115, 47, 48, 75, 81, 111, 113, 150, 155, 176, 178, 183, 199, 216, 223, 227, 230, 240, 245, 381, 411, 528, 548], "ζ = 3/8*": [-117, -115, 52, 53, 73, 80, 115, 115, 158, 163, 177, 179, 183, 196, 212, 223, 224, 227, 241, 245, 385, 408, 532, 548], "ζ = 1/2": [-116, -116, 64, 64, 68, 68, 119, 119, 175, 175, 181, 181, 188, 188, 206, 206, 226, 226, 244, 244, 397, 397, 542, 542]}}, "density_of_states": {"bin_width_cm-1": 40, "percent_of_modes": [2, 10, 12, 9, 14, 19, 7, 0, 0, 3, 5, 0, 2, 6], "percent_imaginary": 10.1}, "mean_frequency_cm-1": null, "zero_point_energy_meV_per_atom": null, "vibrational_entropy_J_per_K_mol_atoms": null, "isochoric_heat_capacity_J_per_K_mol_atoms": null}, "ground_state": {"method": "r²SCAN", "program": "our DFT code", "energy_above_hull_meV_per_atom": 536, "magnetic_order": "antiferromagnetic"}, "notes_on_the_results": {"notes": ["The imaginary modes weren't calculated again with more k-points, although too few can make one where the bands are steep.", "There are imaginary modes at 8 of the 8 wavevectors that were calculated. The lowest calculated mode is 189i cm⁻¹ at q = (1/2, 0, 0). It has 89% of its kinetic energy on O, and moves the atoms mostly along a. O moves furthest. So in r²SCAN the crystal would distort at 0 K, but that functional can invent such a mode in a magnetic metal. In our test it gave a stable ferromagnet (hcp Co) a mode of about 250i cm⁻¹ in two codes, where PBEsol has a real one at 266 cm⁻¹. But 10% of the modes in its spectrum are imaginary, against 1% in that test.", "The sums over the modes don't count as values, since they need every mode to be real. With every imaginary mode, which is 10.1% of all, taken as a real one of the same size, the sums over the zone give a mean frequency of 206 cm⁻¹, a zero-point energy of 38.3 meV per atom, and at 298 K an entropy of 31.9 and a heat capacity of 22.5 J/(K·mol of atoms). The lowest gap in the spectrum runs from 257 to 362 cm⁻¹.", "The forces are those of its calculated antiferromagnetic order at 0 K.", "The remaining notes are on the crystal's structure and ground state.", "The crystal's relaxation moved far from the starting structure.", "Another structure of this formula, one from OQMD in space group P4/nmm, lies 90 meV per atom below the crystal."]}, "run_times": {"this_property": ["Our DFT code, r²SCAN single point, 65 runs (spin-polarised): from 42 s (16 atoms, 384 k-points) to 2.5 min (32 atoms, 192 k-points) on 16 vCPUs (AMD EPYC), summing to 1.8 h.", "phonopy, phonon spectrum and thermal properties from given force constants (8 atoms): 2 s on 4 vCPUs (AMD EPYC).", "phonopy, phonon density of states from given force constants (8 atoms): 1 s on 4 vCPUs (AMD EPYC).", "phonopy, phonon dispersion from given force constants (8 atoms): 2 s on 4 vCPUs (AMD EPYC).", "Together these used 29 vCPU-hours."]}}